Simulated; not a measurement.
{"formula": "Mg3FeRh4", "space_group": "Pmmm", "property": "band gap", "method": {"name": "HSE06, without phonons or spin–orbit coupling", "program": "dft", "known_error": "In our tests HSE06 closed several narrow gaps, of up to 0.3 eV, and an optical one of 0.75 eV. A zero can also be false where the real crystal has a lower symmetry."}, "notes": ["The remaining notes are on the crystal's structure and ground state.", "r²SCAN puts the magnetic metals Cr, Fe and Co too low in energy beside many of their compounds, so one that has been made can seem unstable, most of all where that element is among its competing phases.", "r²SCAN can give a metal moments that are too large, or that the real one lacks, and can choose the wrong order."], "values": {"band_gap_eV": 0.0}, "structure": {"cell": {"a": 3.059, "b": 4.332, "c": 8.66}, "sites": [["Mg", "1a", 0, 0, 0], ["Mg", "2r", 0, 0.5, 0.2503], ["Fe", "1c", 0, 0, 0.5], ["Rh", "1f", 0.5, 0.5, 0], ["Rh", "1h", 0.5, 0.5, 0.5], ["Rh", "2s", 0.5, 0, 0.2637]], "relaxed_in": "r²SCAN", "starting_structure": "a calculated one from the Alexandria database"}, "ground_state": {"method": "r²SCAN", "program": "dft", "energy_above_hull_meV_per_atom": 6, "band_gap_eV": 0.0, "magnetic_order": "antiferromagnetic"}, "run_times": {"this_property": ["HSE06 single point with band energies (16 atoms, 70 k-points, bands at 15 k-points, spin-polarised): 15 min on 16 vCPUs (AMD EPYC).", "HSE06 single point (16 atoms, 70 k-points, spin-polarised): 6.0 min on 16 vCPUs (AMD EPYC).", "Together these used 5.6 vCPU-hours."]}}